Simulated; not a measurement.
{"formula": "Ga2AlSb3", "space_group": "I-4m2", "property": "point defect", "of": {"defect": "Si on Ga's site"}, "method": {"name": "r²SCAN+rVV10 supercell at one k-point, searched from several starting structures in PBEsol, corrected for its size, and set against HSE06's band edges", "program": "VASP 6.6.1, with our DFT code for the band edges and the permittivity, and pydefect 0.10.1 for the correction", "known_error": "Twenty donors' levels were 0.15 eV from measured ones on average, but the seven deeper than 0.1 eV were 0.4 off and the worst 1.4; formation energies were 0.5 eV off for Schottky and Frenkel pairs, nearly all in halides, and a like calculation of neutral oxygen vacancies was 0.8 eV off."}, "notes": ["Charges from +1 to −3 were calculated, in a supercell of 54 atoms whose images lie 13.0 Å apart. There, at one mean-value k-point, away from Γ, VASP relaxed 21 defect structures with PBEsol, and then, with r²SCAN+rVV10, the best at each charge that the defect held. A relaxation stops, often at its first step in the second functional, once it is predicted to gain under 4 meV more in the first or 8 meV in the second, and that gain is counted. One that runs out of steps may have up to 50 meV left. The size correction (after Kumagai and Oba) uses a static permittivity of 14.3 to 14.4 by axis.", "The remaining notes are on the crystal's structure and ground state.", "Without spin–orbit coupling, a narrow gap in r²SCAN+rVV10 of a compound of Sb, Te, Hg or Tl can be too wide as well as too narrow.", "With spin–orbit coupling a gap in r²SCAN+rVV10 is usually too narrow, so it needn't be nearer the real one than the gap without."], "caution": "Some of these results are doubtful; see the notes after them.", "values": {"host_band_gap_eV": 1.18, "stable_charges": [1, 0], "transition_levels": [{"charges": "+1/0", "above_valence_band_eV": 1.09, "below_conduction_band_eV": 0.09}], "formation_energy_with_fermi_level_at_valence_band_top_eV": {"+1": 0.28, "0": 1.37, "-1": 2.58, "-2": 4.4}, "formation_energy_with_fermi_level_in_mid_gap_eV": 0.88, "growth_for_these_energies": {"favours_the_defect": "most", "chemical_potentials_from_elements_at_0_K_eV": {"Si": 0.0, "Ga": -0.41}, "in_equilibrium_with": ["elemental Sb", "elemental Si", "solid GaSb from the Materials Project"]}, "unpaired_electrons": {"+1": 0, "0": 1}}, "structure": {"cell": {"a": 4.329, "c": 18.37}, "sites": [["Ga", "4e", 0, 0, 0.3328], ["Al", "2a", 0, 0, 0], ["Sb", "2c", 0, 0.5, 0.25], ["Sb", "4f", 0, 0.5, 0.584]], "relaxed_in": "r²SCAN+rVV10", "starting_structure": "a guess, made by putting other elements into another crystal's structure, and relaxing or resizing it with learned potentials"}, "ground_state": {"method": "r²SCAN+rVV10", "program": "our DFT code", "energy_above_hull_meV_per_atom": 3, "magnetic_order": "none"}, "notes_on_the_results": {"notes": ["Aligned by the mean electrostatic potential, HSE06's valence-band top lies 0.16 eV below r²SCAN+rVV10's, and its conduction-band bottom 0.19 eV above r²SCAN+rVV10's, whose gap is 0.83 eV with the supercell's settings. These values leave out spin–orbit coupling, which narrows the ground state's gap by 0.21 eV. Unless it is said below, a deep level stays put while those edges move, so its depth changes by that edge's shift.", "No negative state was found to be stable in the gap (though the crossing (0/−1) lies only 0.03 eV inside the conduction band).", "At a charge of +1, it has 4 Sb at 2.63 Å, where Ga had 4 Sb at 2.65 Å. At a charge of 0, with one unpaired electron and 56% of the atoms' spin on one Si and two Sb, it has 4 Sb at 2.64 Å, where Ga had 4 Sb at 2.65 Å.", "At a charge of −1 it or the atoms near it can rearrange, but the best such structure that was found misses being stable by 0.03 eV where it comes nearest: it has 3 Sb at 2.66 Å, 2 Al at 3.05 Å and 1 Ga at 3.21 Å, where Ga had 4 Sb at 2.65 Å (of which 1 Sb is now 3.99 Å away), and lies 1.8 Å off the site.", "These energies put the crystal 3 meV per atom above its competing phases of other formulas, which is within the functional's error, so it is taken as level with them, which narrows the chemical potentials' range or fixes them.", "These further numbers aren't settled. At a charge of 0 the search for a trapped electron found one that is bound by 0.05 eV, but only 23% of it lies on its leading atom. The distortion that traps the electron costs 0.18 eV, so that its light would peak at 0.95 eV.", "These numbers aren't settled, and are only for information. With the Fermi level at the valence-band top, the formation energy came out at 6.31 eV at a charge of −3.", "At a charge of −2, where it isn't stable, the last carriers may be the band's own, which only so small a cell holds near the defect. Only the nearest neighbours are listed, so longer bonds may be left out."]}, "run_times": {"this_property": ["Our DFT code, r²SCAN single point, 2 runs (6 atoms): 6 s (64 k-points) and 9 s (243 k-points) on 4 vCPUs (AMD EPYC).", "Our DFT code, r²SCAN single point with band energies, 3 runs (6 atoms, 147 k-points): from 7 s (bands at 4 k-points) to 14 s (bands at 92 k-points) on 4 vCPUs (AMD EPYC), summing to 29 s.", "Our DFT code, HSE06 single point with band energies (6 atoms, 147 k-points, bands at 3 k-points): 72 s on 16 vCPUs (AMD EPYC).", "Our DFT code, r²SCAN DFPT Γ-point phonons, permittivity and Born charges with their ground state (6 atoms, 147 k-points, 1,176-point k-mesh for the density and further k-points of its own for the field's response): 53 s on 16 vCPUs (AMD EPYC).", "pydefect, finite-size charge corrections, 26 runs: 2 s each on 4 vCPUs (Intel Xeon), summing to 52 s.", "Its runs, timed or not, include those on the perfect crystal, and any on an element, but not those behind its hull of competing phases."]}}